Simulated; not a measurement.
{"formula": "Ba3U4O12", "space_group": "C2/m", "property": "refractive index and optical absorption", "method": {"name": "r²SCAN+U by independent particles, moved to HSE06's gap, without excitons, local fields, phonons or spin–orbit coupling", "program": "dft", "known_error": "We have no test on magnets, and in our tests on 54 other crystals with direct gaps over 1.2 eV, it missed the refractive index measured below the gap by 3% on average."}, "notes": ["In a magnet one shift for all transitions is crude, and those within an ion's own shell, which colour many such crystals, are missing. With uranium, spin–orbit coupling could lower the edge by anything from almost nothing to about 1.2 eV, and no value from this spectrum is corrected for that. If p, d or f levels of uranium form a band edge, spin–orbit coupling mixes them, which can brighten a weak or forbidden transition, though not one that parity forbids, and can shrink the spread between polarisations. r²SCAN+U misplaces the f levels of uranium, so the transitions from or to them are unreliable.", "Spin–orbit coupling, which is left out, splits a partly filled f shell, and may change the gap and this spectrum markedly.", "The onsets share the error of HSE06's gap. We have no test on such magnets, and in our tests on four magnetic dioxides of actinides HSE06 missed the measured gap by 0.3 eV on average.", "The remaining notes are on the crystal's structure and ground state.", "The ground state's moments on uranium are the spins alone, without the orbital moments that spin–orbit coupling brings. The real moments on uranium, and their order, may be quite different, or they may vanish.", "In our tests on UO₂, CeO₂ and CeF₃, the gap in r²SCAN+U was about 1 to 3 eV too narrow (against the measured gaps in Chen and Kaltsoyannis, J. Phys. Chem. C 126, 11426, 2022; Lukens et al., Chemical Science, 2023; and Itoh et al., Journal of Luminescence, 2009).", "With spin–orbit coupling a gap in r²SCAN+U is usually too narrow, so it needn't be nearer the real one than the gap without.", "r²SCAN+U can choose the wrong magnetic order, or give one to a crystal that really has none.", "With a U, an order of the f orbitals can distort a crystal far more than it really does."], "caution": "The crystal's structure or ground state is in some doubt; see the notes after the results.", "values": {"refractive_index_at_long_wavelengths": 2.06, "electronic_permittivity": 4.25, "refractive_index_at_589_nm": 2.2, "refractive_index_at_589_nm_by_polarisation": {"along b": 2.09, "at 66° from a": 2.23, "at 21° from c": 2.29}, "birefringence_at_long_wavelengths": 0.07, "birefringence_at_589_nm": 0.206, "abbe_number": null, "onset_of_direct_absorption_at_1_per_μm_eV": 2.34, "onset_above_band_gap_eV": 0.02, "onset_of_direct_absorption_at_10_per_μm_eV": 2.5, "direct_absorption_at_589_nm_per_μm": 0, "efficiency_of_an_ideal_solar_cell_0.5_μm_thick_by_direct_absorption_percent": 15.1}, "structure": {"cell": {"a": 12.293, "b": 8.741, "c": 8.76, "beta": 134.49}, "sites": [["Ba", "2a", 0, 0, 0], ["Ba", "2b", 0, 0.5, 0], ["Ba", "2c", 0, 0, 0.5], ["U", "4e", 0.25, 0.25, 0], ["U", "4f", 0.25, 0.25, 0.5], ["O", "4i", 0.2586, 0, 0.5415], ["O", "4i", 0.268, 0, 0.9891], ["O", "8j", 0.009, 0.2146, 0.7467], ["O", "8j", 0.2154, 0.2388, 0.2087]], "relaxed_in": "r²SCAN+U (U = 1 eV on uranium)", "starting_structure": "a calculated one from the Alexandria database"}, "ground_state": {"method": "r²SCAN+U", "program": "dft", "energy_above_hull_meV_per_atom": 46, "magnetic_order": "antiferromagnetic"}, "notes_on_the_results": {"notes": ["Every transition is moved up by 1.03 eV, which makes the least direct gap 2.33 eV, as in HSE06. That is also its band gap, to within 0.02 eV.", "The transition across r²SCAN+U's least direct gap is weak: its Kane energy 2|p|²/m is 0.05 eV, as a mean over polarisations. That is summed over the 2 transitions within about 0.03 eV of the lowest. No transition at that point up to 3.0 eV higher has a mean Kane energy of 1 eV.", "Some polarisation reaches 1 per μm at 2.33 eV, and at 2.47 eV all of them do, a spread of 0.15 eV. The first polarisation lies at 16° from c and the last along b, 90° apart.", "Up to 9 eV, the mean ε₂, smoothed by 0.1 eV, has peaks of 1.3 at 2.6 eV, 0.31 at 4.3 eV and 5.2 at 8.5 eV.", "The mean index doesn't rise from 656 nm to 486, where it is 2.15 and 2.11, so it has no Abbe number.", "Sunlight (AM1.5G) offers 8.7 mA/cm² above the band gap of 2.32 eV, of which a film 500 nm thick on a mirror, with no reflection at its front, absorbs 8.2. With only the radiative loss of a perfect absorber with that gap, a film's efficiency would be 15.1%.", "The remaining notes are on the crystal's structure and ground state.", "The crystal's relaxation began in space group Im-3 with 19 atoms in the primitive cell, and didn't keep that symmetry.", "The ground state's band edges weren't searched for again with spin–orbit coupling, so its gap with that may be too wide."]}, "run_times": {"this_property": ["HSE06 single point with band energies (38 atoms, 16 k-points, bands at 5 k-points, spin-polarised): 23 min on 32 vCPUs (AMD EPYC).", "PBEsol+U single point (38 atoms, 4 k-points, spin-polarised): 4.6 min on 16 vCPUs (Intel Xeon).", "PBEsol+U single point (38 atoms, 4 k-points, spin-polarised): 2.1 min on 4 vCPUs (Intel Xeon).", "PBEsol+U search for the lowest filling of the orbitals (38 atoms, 4 k-points, spin-polarised, light settings): 6.7 min on 16 vCPUs (Intel Xeon).", "HSE06 single point with band energies, with its SCF unconverged, 2 runs (38 atoms, 16 k-points, bands at 5 k-points, spin-polarised): 6.1 to 14 min each on 32 vCPUs (AMD EPYC).", "r²SCAN+U single point with independent-particle optics, 2 runs (38 atoms, 54 k-points, spin-polarised): 4.5 min (1 k-point for the optics, 177 empty bands) and 65 min (259 empty bands, k·p interpolation between the k-points) on 16 vCPUs.", "Together these used 45 vCPU-hours."]}}